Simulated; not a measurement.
{"formula": "Mg10FeO11", "space_group": "P-1", "property": "refractive index and optical absorption", "method": {"name": "r²SCAN+U by independent particles, moved to HSE06's gap, without excitons, local fields, phonons or spin–orbit coupling", "program": "dft", "known_error": "We have no test on magnets, and in our tests on 54 other crystals with direct gaps over 1.2 eV, it missed the refractive index measured below the gap by 3% on average."}, "notes": ["Those differ slightly, which adds to the error of any difference between the runs, and can by itself fail a check.", "In a magnet one shift for all transitions is crude, and those within an ion's own shell, which colour many such crystals, are missing.", "The onsets share the error of HSE06's gap. In our tests on 44 magnetic insulators of 3d metals, HSE06 missed the measured gap, mostly an edge of absorption, by 0.7 eV on average, and was usually too wide.", "Coordinates of k are in the reciprocal axes of the conventional cell.", "The remaining notes are on the crystal's structure and ground state.", "In our tests on oxides, the gap in r²SCAN with a U missed measured ones by 0.5 eV on average, and was about as often too wide as too narrow.", "r²SCAN+U can choose the wrong magnetic order, or give one to a crystal that really has none."], "caution": "The crystal's structure or ground state is in some doubt; see the notes after the results.", "structure": {"cell": {"a": 5.175, "b": 6.688, "c": 6.64, "alpha": 107.59, "beta": 104.72, "gamma": 97.42}, "sites": [["Mg", "2i", 0.0914, 0.8166, 0.3627], ["Mg", "2i", 0.1795, 0.6337, 0.7274], ["Mg", "2i", 0.2732, 0.4517, 0.0903], ["Mg", "2i", 0.3663, 0.2734, 0.4557], ["Mg", "2i", 0.4576, 0.0916, 0.8194], ["Fe", "1a", 0, 0, 0], ["O", "1f", 0.5, 0, 0.5], ["O", "2i", 0.0439, 0.9091, 0.6811], ["O", "2i", 0.1398, 0.7204, 0.0474], ["O", "2i", 0.2268, 0.544, 0.4089], ["O", "2i", 0.3167, 0.3613, 0.7717], ["O", "2i", 0.4219, 0.1867, 0.1406]], "relaxed_in": "r²SCAN+U (U = 2.5 eV on Fe)", "starting_structure": "a calculated one from the Alexandria database"}, "values": {"refractive_index_at_long_wavelengths": 1.74, "electronic_permittivity": 3.02, "refractive_index_at_589_nm": 1.76, "birefringence_at_long_wavelengths": 0.003, "birefringence_at_589_nm": 0.003, "abbe_number": 56, "onset_of_direct_absorption_at_1_per_μm_eV": 6.01, "onset_above_band_gap_eV": 2.27, "onset_of_direct_absorption_at_10_per_μm_eV": 6.37, "direct_absorption_at_589_nm_per_μm": 0, "efficiency_of_an_ideal_solar_cell_0.5_μm_thick_by_direct_absorption_percent": 0.0}, "ground_state": {"method": "r²SCAN+U", "program": "dft", "energy_above_hull_meV_per_atom": 6, "magnetic_order": "ferromagnetic", "kind_of_order_is_decided_in_this_method": false}, "notes_on_the_results": {"notes": ["Every transition is moved up by 0.60 eV, which makes the least direct gap 3.91 eV, as in HSE06. The band gap in HSE06 is 3.74 eV, and without phonons nothing is absorbed between the two.", "The transition across r²SCAN+U's least direct gap, at the zone-boundary point k = (0, 0.5, 0), is forbidden or nearly so: its Kane energy 2|p|²/m is under 0.01 eV. No transition at that point up to 3.0 eV higher has a mean Kane energy of 1 eV.", "Direct absorption that is under 1 per μm, but can still matter in a thick piece, begins at the least direct gap of 3.91 eV.", "The polarisations' onsets lie close together: their spread, from where one reaches 1 per μm to where all do, is 0.02 eV.", "Up to 11 eV, the mean ε₂, smoothed, has a peak of 3.0 at 10.3 eV.", "The remaining notes are on the crystal's structure and ground state.", "The lowest calculated mixture of competing phases rests on the fitted energy of Fe, with which that metal's compounds are usually off by 0.1 eV for each of its atoms, and seldom by over 0.3. Alloys and other metal-rich compounds of Fe are left out in r²SCAN+U, and one of them might lower the mixture.", "The magnetic order is undecided, since the lowest states are too close to rank with confidence."]}, "run_times": {"this_property": ["HSE06 single point with band energies (22 atoms, 36 k-points, bands at 6 k-points, spin-polarised): 89 s on 16 vCPUs (AMD EPYC).", "PBEsol+U single point, 2 runs (22 atoms, 12 k-points, spin-polarised): 11 to 12 s each on 4 vCPUs (AMD EPYC).", "PBEsol+U search for the lowest filling of the orbitals (22 atoms, 12 k-points, spin-polarised, light settings): 36 s on 4 vCPUs (AMD EPYC).", "HSE06 single point with band energies (22 atoms, 36 k-points, bands at 6 k-points, spin-polarised): 4.0 min on 16 vCPUs (AMD EPYC).", "r²SCAN+U single point with independent-particle optics, 2 runs (22 atoms, 210 k-points, spin-polarised): 86 s (1 k-point for the optics, 36 empty bands) and 32 min (57 empty bands) on 16 vCPUs (AMD EPYC).", "Together these used 11 vCPU-hours."]}}